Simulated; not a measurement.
{"formula": "HfNb2As", "space_group": "Cmcm", "property": "orbital make-up of the electronic states", "method": {"name": "r²SCAN, with Löwdin's projections of the states", "program": "our DFT code", "known_error": "In our tests on 61 crystals, our DFT code and VASP agreed within 0.05 eV on a centre and 1 point on a share nine times in ten, but another choice of orbitals often changes a share by 10 to 60% of itself, and typically moves a centre by 0.1 eV, or by 0.3 for an early metal's d and 0.7 for a metal's p."}, "notes": ["Our DFT code projects the states on free atoms' orbitals, made orthogonal by Löwdin's method, and our own script averages over energy, so counts and shares are approximate.", "A shell's centre is the mean energy of the middle 80% of its filled states, over all its element's atoms, and its marks are the means around their 10% and 90% points. Its count includes its share of the bonds, so a formally empty shell has one too.", "Energies are from the Fermi level, and states are counted down to −17 eV. A shell may have gaps between its marks, so its centre is a mean and needn't be a level. Weight in a distant band can pull a mark far out, and the centre too.", "Densities of states are of both spins, and are converged to about 5%, except beside narrow peaks and in dips. Those at the Fermi level are averaged over about 0.1 eV, so beside a steep edge they take in its tail.", "The rest of the states lies in shells that aren't named, such as most elements' outer s, or in no orbital, as between the atoms. Most metals' empty p shells aren't projected on, so their neighbours' counts and shares take in part of that weight.", "These states are calculated without spin–orbit coupling, which would split Hf 5d."], "values": {"filled_shells": {"Hf 5d": {"electrons_per_atom": 3.0, "centre_eV": -1.9, "lower_mark_eV": -5.6, "upper_mark_eV": -0.5}, "Nb 4d": {"electrons_per_atom": 4.3, "centre_eV": -2.03, "lower_mark_eV": -5.4, "upper_mark_eV": -0.5}, "As 4s": {"electrons_per_atom": 1.4, "centre_eV": -12.39, "lower_mark_eV": -12.9, "upper_mark_eV": -9.3}, "As 4p": {"electrons_per_atom": 3.6, "centre_eV": -4.64, "lower_mark_eV": -6.0, "upper_mark_eV": -2.1}}, "states_at_the_fermi_level_per_eV_per_atom": 0.43, "mean_states_per_eV_per_atom_in_ranges_from_the_fermi_level": {"−1.5 to 0 eV": 0.95, "−0.3 to 0 eV": 0.51, "0 to 0.3 eV": 0.35, "0 to 1.5 eV": 0.55}, "shares_at_the_fermi_level_percent": {"Nb 4d": 67, "Hf 5d": 25, "As 4p": 3, "the rest": 6}, "states_at_the_fermi_level_per_eV_per_atom_of_its_element": {"Hf 5d": 0.42, "Nb 4d": 0.58, "As 4s": 0.007, "As 4p": 0.045}}, "structure": {"cell": {"a": 3.552, "b": 10.037, "c": 8.235}, "sites": [["Hf", "4c", 0, 0.0389, 0.25], ["Nb", "8f", 0, 0.3537, 0.0515], ["As", "4c", 0, 0.7531, 0.25]], "relaxed_in": "r²SCAN", "starting_structure": "a calculated one from the Alexandria database"}, "ground_state": {"method": "r²SCAN", "program": "our DFT code", "energy_above_hull_meV_per_atom": 42, "magnetic_order": "none"}, "notes_on_the_results": {"notes": ["Within 1.5 eV of the Fermi level the density of states, per eV and atom and averaged over about 0.1 eV, is highest (1.45) at −1.30 eV. It stays above half of that from −2.68 to −0.43 eV, which reaches beyond those 1.5 eV. Within 1.5 eV of the Fermi level it is lowest (0.30) at +0.25 eV."]}, "run_times": {"this_property": ["Our DFT code, r²SCAN single point with density of states (8 atoms, 605 k-points, 3,200-point k-mesh for the density of states): 43 s on 16 vCPUs (AMD EPYC)."]}}